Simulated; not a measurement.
{"formula": "CaFeAl11", "space_group": "C2/m", "property": "magnetic ground state among collinear orders", "method": {"name": "r²SCAN", "program": "dft", "known_error": "On metals of V to Ni other than oxides and halides in our tests, it told rightly whether a magnet has a net moment or is an antiferromagnet in 82 of 96, made strong magnets' net moments 14% too large on average, and gave moments to 13 of 22 that have no magnetic order. Its competing phases and elements may have used any of our builds. Put on one zero, their energies agreed within 0.13 meV per atom in nine of ten, but about one magnetic run in fifty ended in another state."}, "notes": ["The moments are spins alone, and a site's is that within a sphere whose radius is about 0.4 of its atom's shortest bond.", "r²SCAN puts the magnetic metals Cr, Fe and Co too low in energy beside many of their compounds, so one that has been made can seem unstable, most of all where that element is among its competing phases.", "Plain r²SCAN's moments in the antiferromagnetic metals that we tested were about right where the measured ones are large, but 1 to 2 μB too high where those are about 2 μB or less. Plain r²SCAN also gives moments, small or large, to many metals that have no magnetic order."], "caution": "Some of these results are doubtful; see the notes after them.", "structure": {"cell": {"a": 5.169, "b": 12.715, "c": 7.039, "beta": 110.33}, "sites": [["Ca", "2a", 0, 0, 0], ["Fe", "2d", 0, 0.5, 0.5], ["Al", "2c", 0, 0, 0.5], ["Al", "4e", 0.25, 0.25, 0], ["Al", "8j", 0.1042, 0.3919, 0.2288], ["Al", "8j", 0.1894, 0.1729, 0.3603]], "relaxed_in": "r²SCAN", "starting_structure": "a calculated one from the Alexandria database"}, "values": {"magnetic_order": "antiferromagnetic", "kind_of_order_is_decided_in_this_method": true, "net_moment_μB_per_formula_unit": 0.0, "site_moments_μB": {"Fe": [1.84, -1.84]}, "list_of_orders": [{"order": "the ground state's order (spins opposed in none of the Fe–Fe pairs at 5.15 Å, all at 6.85 Å and all at 7.05 Å)", "energy_meV_per_magnetic_atom": -30}, {"order": "spins opposed in all of the Fe–Fe pairs at 5.15 Å, half at 6.85 Å and none at 7.05 Å", "energy_meV_per_magnetic_atom": -7.0}, {"order": "spins opposed in none of the Fe–Fe pairs at 5.15 Å, all at 6.85 Å and none at 7.05 Å", "energy_meV_per_magnetic_atom": -6.1}, {"order": "spins opposed in all of the Fe–Fe pairs at 5.15 Å, half at 6.85 Å and all at 7.05 Å", "energy_meV_per_magnetic_atom": -6.0}, {"order": "parallel spins", "energy_meV_per_magnetic_atom": 0}]}, "ground_state": {"method": "r²SCAN", "program": "dft", "energy_above_hull_meV_per_atom": 39}, "notes_on_the_results": {"notes": ["By their coarse meshes of k-points, the list's energies can be several meV off.", "Spins are parallel out to 5.17 Å, and opposed in all of the Fe–Fe pairs at 6.86 Å and in all at 7.04 Å.", "This is the lowest state found from 11 collinear starts. The list's distances and energies, per Fe, are from rougher runs with fewer k-points, on the structure relaxed from parallel spins. With the two compared states relaxed and with the full k-points, this state lies 41 meV per Fe below parallel spins. The list leaves out further states, from +30 up."]}}